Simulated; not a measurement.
{"title": "Solution and diffusion of C in amorphous Ir₄₅Ta₅₅", "host": "amorphous Ir₄₅Ta₅₅", "guest": "C", "method": "Plane-wave PAW DFT in VASP 6.6.1, as means over periodic cells of 100 to 120 atoms that learned potentials quenched. The learned potential PET-MAD-S 1.6 mapped the guest's sites and hops. r²SCAN chose among them, and relaxed the lowest site and the highest saddle. PBEsol and RPBE are single points on those structures, scaled to their own volumes of the host, and may themselves prefer others. The searches, relaxations and vibrations used 400 eV, the k-point (¼, ¼, ¼), Gaussian smearing of 0.15 eV and, for most elements, cheaper PAW files. The final single points used 500 eV, a shifted 2×2×2 mesh and smearing of 0.1 eV, extrapolated to none, with the files C_GW_new, Ta_pv, Ir. Atoms were moved without spin. r²SCAN's final run was repeated from starting moments for the glass alone, and for another structure if that or a rough test of its own gained over 0.01 eV. The lower counts, and the other methods have no spin. r²SCAN favours moments, so a few μB in a cell needn't mean that the real glass is magnetic. The potential's own forces on the glass alone were subtracted from it, and we added weak springs against the glass's rearrangements, which it puts too low. Sites and tops were ranked by DFT's single points, less the potential's estimate of their further relaxation, and it also chose the steps of DFT's relaxations. The highest saddle was converged on DFT's forces, has a negative curvature along its mode, and was relaxed to both sides. The energies of the other sites and tops are r²SCAN's single points at structures that the potential relaxed, and so are too high, and can lie over the converged saddle. The chain's neighbours and jumps are all the potential's, and its sample of places is spread evenly over the potential's ranking.", "lab_check": "This sort of case hasn't been checked against measurements. For H in metallic glasses, the same calculation mostly gave barriers that were too high, by 30 to 80%, and too low a D.", "known_errors": "Six cells with H, O or F were repeated in r²SCAN in four ways: on a 3×3×3 mesh, at 600 eV with more exact PAW files, relaxed on the final settings, and in a second program (our DFT code). The activation energy of diffusion moved by at most 0.08 eV or 6%, and the solution energy by at most 0.03 eV or 14% for H, and 0.11 eV or 3% for O and F. The search can err by more. A harder map, from another seed, changed neither energy in three cells with H. In six with O or F it left the solution energy alone, and changed the activation energy by −7 to +3%, or once by −13% through a fall of the glass's own. In three with Cl it moved the solution energy by −0.9 to +0.2 eV (up to 70%), and the activation energy by −8 to +39%. Relaxing four more sites in DFT gave a lower total energy in 2 of 12 cells with O or F, by 8 and 24% of the activation energy, perhaps through falls of the glass's own. No other guest had these tests. They came before a further search, with the guest in each host atom's place, which a cell names if it had it. Between the cells of one glass, the activation energy of diffusion has a standard deviation of about 15%. The solution energy's is 0.06 eV for H in alloys and 0.2 eV in nitrides and carbides (of a typical 0.4 eV), 0.2 to 0.3 eV for N, O and F (about 10%), 0.3 to 0.4 eV for B, C and Cl (35 to 50%), and 0.2, 0.45 and 0.7 eV for He, S and Ar (about 20%). Br's is 0.7 eV, as large as its typical value. A smaller difference between two hosts may be chance.", "the_host": {"cells": "3 periodic cells with no surface, chosen from four or five for a low energy and no strong Bragg peak, though so small a cell can be partly ordered or demixed. Learned potentials quenched them from the melt (NEP89, under 1 GPa, at about 40 and 100 K/ps; PET-MAD-S 1.6 at about 70 K/ps). The learned PET-MAD-S 1.6 annealed each briefly and kept whichever of 630 or more local disturbances, swaps of unlike atoms among them, lowered it, and r²SCAN relaxed it to about zero stress, in our DFT code, which also gave its density and modulus. Such a glass can still settle further, and a deposited film can be more porous, less pure or crystalline.", "atoms_in_a_cell": {"Ir": 45, "Ta": 55}, "density_g_cm3": 18.39, "rough_bulk_modulus_GPa": 260.0}, "definitions": "The guest is one added, neutral atom in a cell of fixed size. No atom is taken out, so a slow reaction with the film could end lower. Its solution energy is that of the lowest site found, over the glass and one atom's share of diamond, in the same method. The activation energy of permeation is that of the highest saddle on the lowest chain of hops found that repeats without end, in whichever direction is easiest, from the same zero, and can be negative. That of diffusion is the difference of the two. Both are for a dilute guest that has found the lowest site, with no pores, surfaces or other guests, and none of the three includes vibrations. A chain restores the glass once in each period, so any easier way that leaves it changed, as by trading places with its atoms, is missed. Sites at which the potential shows that the glass has had a fall of its own aren't used. Where DFT still finds that the glass's moves at the site or the saddle lower it without the guest, that energy counts from the lower glass. The guest's own damage can hide such a fall, and none is taken out of the total energies of the chain and the other places. Vibrations are the guest's own, harmonic, with the host held, and at the saddle the two highest count. All three can be real there, since the unstable mode also moves the host. A zero-point term is to be added to its energy. D can be off by several orders of magnitude, and by most when cold. It's the chain's mean squared jump times the quantum harmonic rate from the lowest site over the highest saddle, with no tunnelling, no other sites filled and no other saddles. Its mean over the cells is geometric. A partial volume comes from the rise in pressure and the host's rough bulk modulus, and so does the estimated change at a relaxed volume, which isn't included in any value. Neighbours are at most 15% farther than the nearest atom, or 28% once each distance is divided by the sum of the two covalent radii. atoms_near gives the x, y and z from the guest, in Å, of the atoms within 3.4 Å. Charges are Bader's.", "means_over_the_cells": {"solution_energy_eV": {"r²SCAN": -1.44, "PBEsol": -1.42, "RPBE": -1.36}, "activation_energy_of_permeation_eV": {"r²SCAN": 1.38, "PBEsol": 1.29, "RPBE": 1.26}, "activation_energy_of_diffusion_eV": {"r²SCAN": 2.82, "PBEsol": 2.71, "RPBE": 2.62}, "zero-point_terms_eV": {"r²SCAN": {"activation_energy_of_diffusion": -0.04}}, "log10_of_D_in_m²_per_s": {"25 °C": {"r²SCAN": -53.9, "PBEsol": -52.1, "RPBE": -50.6, "spread": 3.4}, "100 °C": {"r²SCAN": -44.4, "PBEsol": -43.0, "RPBE": -41.7, "spread": 2.7}, "400 °C": {"r²SCAN": -27.5, "PBEsol": -26.7, "RPBE": -26.0, "spread": 1.5}}}, "methods_agree_on_the_sign_of": {"solution_energy": true, "activation_energy_of_permeation": true}, "methods'_spread_as_a_%_of_the_activation_energy_of_diffusion": 7, "by_cell": {"cell 1": {"search": "On the potential, 220 starts, 100 shakes of the lower sites and 368 rough paths gave sites at 168 places over 1 Å apart, and 70 saddles. No saddles were found to join 2 of the paths that were refined, which count by their highest points. In its further search for the lowest site, 500 starts had the guest in a host atom's place, and that atom in a hole beside it.", "solution_energy_eV": {"r²SCAN": -1.8, "PBEsol": -1.82, "RPBE": -1.69}, "activation_energy_of_permeation_eV": {"r²SCAN": 1.59, "PBEsol": 1.5, "RPBE": 1.44}, "activation_energy_of_diffusion_eV": {"r²SCAN": 3.39, "PBEsol": 3.32, "RPBE": 3.13}, "r²SCAN": {"lowest_site": {"neighbours_Å": "Ta 2.16, Ta 2.17, Ta 2.17, Ta 2.18, Ta 2.21, Ta 2.22", "charge_e": -1.94, "cell's_moment_μB": {"with_the_guest": 0.0, "glass_alone": 0.0}, "wavenumbers_per_cm": "594, 621, 681", "partial_volume_Å³": 2.7, "estimated_change_at_a_relaxed_volume_eV": -0.02, "host's_largest_move_Å": "Ta 0.22", "without_the_guest": "the glass relaxes back", "atoms_near": "Ta -2.13 0.23 0.27; Ta 2.13 -0.18 -0.38; Ta -0.34 -1.95 -0.90; Ta 0.42 -0.82 1.98; Ta -0.20 0.87 -2.02; Ta 0.00 2.04 0.89; Ir 1.55 -2.85 0.69"}, "highest_saddle": {"neighbours_Å": "Ta 2.05, Ir 2.06, Ta 2.08, Ta 2.16", "charge_e": -1.32, "cell's_moment_μB": {"with_the_guest": 0.0, "glass_alone": 0.0}, "wavenumbers_per_cm": "158i, 587, 717", "partial_volume_Å³": 6.9, "estimated_change_at_a_relaxed_volume_eV": -0.07, "host's_largest_move_Å": "Ta 0.33", "without_the_guest": "the glass relaxes back", "atoms_near": "Ta -0.21 -2.03 -0.19; Ir 1.45 -0.10 1.45; Ta 0.71 1.69 -0.98; Ta -2.11 0.43 0.26; Ir 0.44 -0.59 -2.46; Ta -0.82 -0.89 2.52; Ta 2.70 -0.72 -0.83; Ta 0.21 2.13 2.07; Ir -2.17 -1.41 -2.00; Ir -1.47 2.99 0.32"}, "total_energies_over_the_lowest_site's_on_the_searches'_settings_eV": {"an_even_sample_of_the_places": [["6 Ta", 1.7], ["2 Ir, 5 Ta", 2.26], ["1 Ir, 4 Ta", 2.5], ["3 Ir, 3 Ta", 2.46], ["2 Ir, 3 Ta", 2.77], ["2 Ir, 4 Ta", 3.26], ["2 Ir, 4 Ta", 3.34], ["3 Ir, 3 Ta", 3.27], ["3 Ir, 3 Ta", 3.72], ["2 Ir, 3 Ta", 3.94]], "one_period_of_the_chain": [{"from": "2 Ir, 4 Ta", "site_eV": 2.95, "jump_Å": 1.5, "through": "1 Ir, 3 Ta", "converged_saddle_eV": 3.34}, {"from": "1 Ir, 5 Ta", "site_eV": 1.54, "jump_Å": 2.5, "through": "1 Ir, 4 Ta", "top_eV": 3.4}, {"from": "1 Ir, 6 Ta", "site_eV": 1.87, "jump_Å": 2.0, "through": "1 Ir, 4 Ta", "top_eV": 2.85}, {"from": "1 Ir, 5 Ta", "site_eV": 2.88, "jump_Å": 0.6, "through": "1 Ir, 4 Ta", "top_eV": 2.77}, {"from": "1 Ir, 4 Ta", "site_eV": 2.62, "jump_Å": 1.8, "through": "4 Ta", "top_eV": 3.11}, {"from": "2 Ir, 4 Ta", "site_eV": 2.05, "jump_Å": 0.7, "through": "2 Ir, 4 Ta", "top_eV": 2.03}, {"from": "2 Ir, 4 Ta", "site_eV": 1.94, "jump_Å": 2.2, "through": "1 Ir, 3 Ta", "top_eV": 2.76}, {"from": "2 Ir, 5 Ta", "site_eV": 1.99, "jump_Å": 1.4, "through": "2 Ir, 4 Ta", "top_eV": 2.04}, {"from": "1 Ir, 4 Ta", "site_eV": 1.82, "jump_Å": 1.3, "saddle": "none on the potential"}, {"from": "1 Ir, 5 Ta", "site_eV": 1.0, "jump_Å": 1.5, "through": "5 Ta", "top_eV": 2.04}, {"from": "1 Ir, 5 Ta", "site_eV": 1.5, "jump_Å": 1.7, "through": "2 Ir, 3 Ta", "top_eV": 2.55}, {"from": "2 Ir, 4 Ta", "site_eV": 2.25, "jump_Å": 1.3, "through": "2 Ir, 3 Ta", "top_eV": 2.25}, {"from": "5 Ta", "site_eV": 2.35, "jump_Å": 1.0, "saddle": "none on the potential"}, {"from": "2 Ir, 4 Ta", "site_eV": 1.85, "jump_Å": 2.6, "through": "1 Ir, 5 Ta", "top_eV": 2.54}, {"from": "5 Ta", "site_eV": 0.71, "jump_Å": 2.0, "through": "1 Ir, 4 Ta", "top_eV": 2.1}, {"from": "1 Ir, 4 Ta", "site_eV": 1.97, "jump_Å": 1.0, "through": "1 Ir, 4 Ta", "top_eV": 2.07}, {"from": "2 Ir, 4 Ta", "site_eV": 2.05, "jump_Å": 2.0, "through": "2 Ir, 3 Ta", "top_eV": 3.53}, {"from": "2 Ir, 3 Ta", "site_eV": 3.39, "jump_Å": 0.8, "through": "2 Ir, 3 Ta", "top_eV": 3.43}, {"from": "2 Ir, 4 Ta", "site_eV": 3.03, "jump_Å": 1.0, "through": "2 Ir, 3 Ta", "top_eV": 2.99}, {"from": "2 Ir, 3 Ta", "site_eV": 2.94, "jump_Å": 0.9, "through": "2 Ir, 3 Ta", "top_eV": 2.97}, {"from": "2 Ir, 4 Ta", "site_eV": 2.82, "jump_Å": 1.5, "through": "2 Ir, 3 Ta", "top_eV": 3.29}]}}}, "cell 2": {"search": "On the potential, 220 starts, 100 shakes of the lower sites and 430 rough paths gave sites at 154 places over 1 Å apart, and 48 saddles. No saddles were found to join 12 of the paths that were refined, which count by their highest points. In its further search for the lowest site, 500 starts had the guest in a host atom's place, and that atom in a hole beside it.", "solution_energy_eV": {"r²SCAN": -1.62, "PBEsol": -1.59, "RPBE": -1.53}, "activation_energy_of_permeation_eV": {"r²SCAN": 1.4, "PBEsol": 1.38, "RPBE": 1.34}, "activation_energy_of_diffusion_eV": {"r²SCAN": 3.02, "PBEsol": 2.97, "RPBE": 2.87}, "r²SCAN": {"lowest_site": {"neighbours_Å": "Ta 2.11, Ta 2.14, Ta 2.19, Ta 2.22, Ta 2.34, Ta 2.42", "charge_e": -1.9, "cell's_moment_μB": {"with_the_guest": 0.0, "glass_alone": 0.0}, "wavenumbers_per_cm": "458, 605, 679", "partial_volume_Å³": 4.5, "estimated_change_at_a_relaxed_volume_eV": -0.04, "host's_largest_move_Å": "Ta 0.62", "without_the_guest": "the glass relaxes to another state, at +0.02 eV on the searches' settings", "atoms_near": "Ta -1.53 -1.43 -0.24; Ta -0.13 -0.02 2.13; Ta 1.52 1.57 -0.04; Ta -0.24 0.55 -2.14; Ta -1.60 1.70 0.08; Ta 1.36 -1.99 0.21; Ir 2.45 -0.56 -1.70"}, "highest_saddle": {"neighbours_Å": "Ir 1.99, Ta 2.06, Ta 2.12", "charge_e": -1.13, "cell's_moment_μB": {"with_the_guest": 0.0, "glass_alone": 0.0}, "wavenumbers_per_cm": "238i, 473, 750", "partial_volume_Å³": 7.0, "estimated_change_at_a_relaxed_volume_eV": -0.06, "host's_largest_move_Å": "Ir 0.42", "without_the_guest": "the glass relaxes back", "atoms_near": "Ir 0.37 -1.14 -1.58; Ta -0.54 1.78 0.88; Ta 0.32 -1.17 1.74; Ir -2.17 -0.31 1.09; Ir 2.32 0.35 1.02; Ta 1.61 1.91 -0.93; Ta -2.29 0.43 -1.80; Ta -1.78 -2.39 -0.43; Ir -0.98 2.62 -1.71; Ta 0.30 0.70 -3.28"}, "total_energies_over_the_lowest_site's_on_the_searches'_settings_eV": {"an_even_sample_of_the_places": [["2 Ir, 4 Ta", 1.33], ["2 Ir, 4 Ta", 1.65], ["1 Ir, 5 Ta", 2.41], ["2 Ir, 4 Ta", 2.29], ["2 Ir, 4 Ta", 2.18], ["3 Ir, 3 Ta", 2.47], ["3 Ir, 3 Ta", 3.07], ["2 Ir, 3 Ta", 3.27], ["1 Ir, 5 Ta", 3.53], ["3 Ir, 2 Ta", 3.22]], "one_period_of_the_chain": [{"from": "2 Ir, 4 Ta", "site_eV": 1.99, "jump_Å": 2.3, "through": "1 Ir, 2 Ta", "converged_saddle_eV": 2.98}, {"from": "2 Ir, 4 Ta", "site_eV": 2.28, "jump_Å": 1.6, "through": "2 Ir, 2 Ta", "top_eV": 2.79}, {"from": "2 Ir, 4 Ta", "site_eV": 2.24, "jump_Å": 1.6, "through": "1 Ir, 4 Ta", "rough_path's_top_eV": 2.54}, {"from": "1 Ir, 5 Ta", "site_eV": 1.89, "jump_Å": 2.7, "through": "1 Ir, 3 Ta", "rough_path's_top_eV": 3.08}, {"from": "1 Ir, 5 Ta", "site_eV": 1.96, "jump_Å": 1.0, "saddle": "none on the potential"}, {"from": "2 Ir, 4 Ta", "site_eV": 2.66, "jump_Å": 1.0, "through": "1 Ir, 4 Ta", "top_eV": 2.81}, {"from": "1 Ir, 5 Ta", "site_eV": 2.71, "jump_Å": 0.9, "through": "5 Ta", "top_eV": 2.82}, {"from": "6 Ta", "site_eV": 2.1, "jump_Å": 0.8, "through": "5 Ta", "top_eV": 1.96}, {"from": "6 Ta", "site_eV": 1.81, "jump_Å": 1.0, "through": "5 Ta", "top_eV": 1.79}, {"from": "6 Ta", "site_eV": 0.42, "jump_Å": 2.3, "through": "1 Ir, 4 Ta", "top_eV": 2.09}, {"from": "2 Ir, 4 Ta", "site_eV": 1.58, "jump_Å": 1.1, "saddle": "none on the potential"}, {"from": "5 Ta", "site_eV": 2.32, "jump_Å": 1.8, "through": "4 Ta", "top_eV": 2.41}, {"from": "1 Ir, 6 Ta", "site_eV": 1.31, "jump_Å": 1.6, "through": "1 Ir, 4 Ta", "top_eV": 2.13}, {"from": "2 Ir, 4 Ta", "site_eV": 2.12, "jump_Å": 0.1, "saddle": "none on the potential"}, {"from": "2 Ir, 4 Ta", "site_eV": 2.18, "jump_Å": 0.8, "through": "1 Ir, 4 Ta", "top_eV": 2.94}, {"from": "1 Ir, 5 Ta", "site_eV": 2.76, "jump_Å": 1.9, "through": "1 Ir, 3 Ta", "converged_saddle_eV": 2.92}, {"from": "1 Ir, 5 Ta", "site_eV": 2.32, "jump_Å": 1.5, "through": "5 Ta", "top_eV": 2.35}, {"from": "1 Ir, 5 Ta", "site_eV": 0.85, "jump_Å": 1.6, "through": "4 Ta", "top_eV": 2.84}, {"from": "1 Ir, 5 Ta", "site_eV": 2.66, "jump_Å": 0.0, "saddle": "none on the potential"}, {"from": "1 Ir, 5 Ta", "site_eV": 2.95, "jump_Å": 1.5, "through": "1 Ir, 4 Ta", "top_eV": 2.75}, {"from": "1 Ir, 5 Ta", "site_eV": 1.63, "jump_Å": 0.6, "saddle": "none on the potential"}, {"from": "1 Ir, 5 Ta", "site_eV": 2.09, "jump_Å": 2.2, "through": "1 Ir, 3 Ta", "top_eV": 2.8}]}}}, "cell 3": {"search": "On the potential, 220 starts, 100 shakes of the lower sites and 270 rough paths gave sites at 168 places over 1 Å apart, and 36 saddles. No saddles were found to join 3 of the paths that were refined, which count by their highest points. In its further search for the lowest site, 500 starts had the guest in a host atom's place, and that atom in a hole beside it.", "solution_energy_eV": {"r²SCAN": -0.91, "PBEsol": -0.86, "RPBE": -0.85}, "activation_energy_of_permeation_eV": {"r²SCAN": 1.15, "PBEsol": 0.99, "RPBE": 1.02}, "activation_energy_of_diffusion_eV": {"r²SCAN": 2.05, "PBEsol": 1.85, "RPBE": 1.87}, "r²SCAN": {"lowest_site": {"neighbours_Å": "Ta 2.09, Ta 2.11, Ta 2.16, Ta 2.20, Ta 2.27, Ta 2.34", "charge_e": -1.91, "cell's_moment_μB": {"with_the_guest": 0.0, "glass_alone": 0.0}, "wavenumbers_per_cm": "518, 586, 749", "partial_volume_Å³": 6.3, "estimated_change_at_a_relaxed_volume_eV": -0.06, "host's_largest_move_Å": "Ir 0.55", "without_the_guest": "the glass relaxes back", "atoms_near": "Ta 0.94 1.74 0.69; Ta -0.81 -1.62 -1.09; Ta 0.58 -1.24 1.66; Ta -1.92 0.58 0.90; Ta -0.63 1.55 -1.54; Ta 2.03 -0.72 -0.92; Ir 0.22 -0.36 -3.16"}, "highest_saddle": {"neighbours_Å": "Ir 1.99, Ta 2.07, Ta 2.22, Ta 2.24, Ta 2.45", "charge_e": -1.33, "cell's_moment_μB": {"with_the_guest": 0.0, "glass_alone": 0.0}, "wavenumbers_per_cm": "218, 506, 716", "partial_volume_Å³": 5.9, "estimated_change_at_a_relaxed_volume_eV": -0.05, "host's_largest_move_Å": "Ir 0.57", "without_the_guest": "the glass relaxes back", "atoms_near": "Ir 0.87 1.19 1.35; Ta -1.88 -0.08 -0.87; Ta 0.48 1.61 -1.44; Ta -0.73 -1.17 1.77; Ta 0.68 -2.32 -0.44; Ir 0.90 -0.73 -2.57; Ir 1.85 -1.62 1.79; Ta 3.16 0.46 0.24; Ta -0.72 3.18 0.82"}, "total_energies_over_the_lowest_site's_on_the_searches'_settings_eV": {"an_even_sample_of_the_places": [["1 Ir, 5 Ta", 1.02], ["2 Ir, 4 Ta", 0.94], ["3 Ir, 4 Ta", 1.15], ["2 Ir, 4 Ta", 1.36], ["3 Ir, 3 Ta", 1.73], ["6 Ta", 2.06], ["3 Ir, 3 Ta", 2.2], ["3 Ir, 3 Ta", 2.48], ["2 Ir, 4 Ta", 2.5], ["3 Ir, 3 Ta", 2.54]], "one_period_of_the_chain": [{"from": "2 Ir, 4 Ta", "site_eV": 1.59, "jump_Å": 1.6, "through": "1 Ir, 3 Ta", "converged_saddle_eV": 2.0}, {"from": "1 Ir, 4 Ta", "site_eV": 2.17, "jump_Å": 1.4, "saddle": "none on the potential"}, {"from": "2 Ir, 5 Ta", "site_eV": 0.55, "jump_Å": 2.5, "through": "1 Ir, 4 Ta", "top_eV": 1.61}, {"from": "2 Ir, 4 Ta", "site_eV": 0.7, "jump_Å": 0.3, "through": "2 Ir, 5 Ta", "top_eV": 1.07}, {"from": "2 Ir, 5 Ta", "site_eV": 0.97, "jump_Å": 1.8, "through": "1 Ir, 4 Ta", "top_eV": 1.35}, {"from": "2 Ir, 4 Ta", "site_eV": 1.12, "jump_Å": 0.1, "through": "2 Ir, 4 Ta", "top_eV": 1.18}, {"from": "2 Ir, 5 Ta", "site_eV": 1.2, "jump_Å": 1.7, "through": "2 Ir, 4 Ta", "top_eV": 1.65}, {"from": "2 Ir, 4 Ta", "site_eV": 1.22, "jump_Å": 0.2, "through": "2 Ir, 4 Ta", "top_eV": 1.58}, {"from": "2 Ir, 4 Ta", "site_eV": 1.4, "jump_Å": 1.6, "through": "1 Ir, 4 Ta", "top_eV": 1.95}, {"from": "6 Ta", "site_eV": 0.27, "jump_Å": 1.7, "through": "4 Ta", "top_eV": 1.5}, {"from": "1 Ir, 5 Ta", "site_eV": 0.75, "jump_Å": 0.9, "saddle": "none on the potential"}, {"from": "2 Ir, 4 Ta", "site_eV": 0.12, "jump_Å": 1.0, "through": "5 Ta", "top_eV": 0.51}, {"from": "6 Ta", "site_eV": 0.57, "jump_Å": 1.6, "through": "1 Ir, 4 Ta", "top_eV": 1.22}, {"from": "1 Ir, 5 Ta", "site_eV": 0.94, "jump_Å": 1.6, "through": "2 Ir, 3 Ta", "top_eV": 1.6}]}}}}, "run_times": ["r²SCAN relaxation of the glass alone, in VASP, 3 runs (100 atoms): 450 to 619 s each on 16 vCPUs (Intel Xeon).", "a map of the guest's sites and hops on the learned potential PET-MAD-S 1.6, 3 runs (101 atoms): 2,671 to 4,486 s each on 32 vCPUs (AMD EPYC).", "r²SCAN single points, relaxations and vibrations at the guest's sites, in VASP, 4 runs (101 atoms): 502 to 2,686 s each on 32 vCPUs (AMD EPYC, Intel Xeon).", "final r²SCAN single point without spin, in VASP, 9 runs (100 to 101 atoms): 1,259 to 1,858 s each on 32 vCPUs (AMD EPYC, Intel Xeon).", "final r²SCAN single point with spin, in VASP, 3 runs (100 atoms): 1,900 to 2,514 s each on 32 vCPUs (AMD EPYC, Intel Xeon).", "r²SCAN single points with and without spin, in VASP, 6 runs (101 atoms): 428 to 737 s each on 16 vCPUs (AMD EPYC, Intel Xeon).", "final PBEsol single point without spin, in VASP, 9 runs (100 to 101 atoms): 421 to 690 s each on 32 vCPUs (AMD EPYC, Intel Xeon).", "final RPBE single point without spin, in VASP, 9 runs (100 to 101 atoms): 424 to 644 s each on 32 vCPUs (AMD EPYC, Intel Xeon).", "r²SCAN relaxation of the glass with its guest taken out, in VASP, 6 runs (100 atoms): 576 to 1,283 s each on 16 vCPUs (AMD EPYC, Intel Xeon).", "r²SCAN single points, saddles and vibrations along the guest's chains of hops, in VASP, 3 runs (101 atoms): 7,391 to 19,492 s each on 32 vCPUs (AMD EPYC, Intel Xeon).", "the guest in the host's atoms' places, on the learned potential PET-MAD-S 1.6, 3 runs (101 atoms): 749 to 904 s each on 32 vCPUs (AMD EPYC, Intel Xeon).", "r²SCAN single points of the guest's gas or crystal, in VASP (2 atoms): 66 s on 16 vCPUs (AMD EPYC).", "PBEsol single points of the guest's gas or crystal, in VASP (2 atoms): 42 s on 16 vCPUs (AMD EPYC).", "RPBE single points of the guest's gas or crystal, in VASP (2 atoms): 51 s on 16 vCPUs (AMD EPYC)."]}